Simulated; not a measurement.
{"formula": "Y2Ni4AsP3", "space_group": "P-4m2", "property": "Bader charges", "method": {"name": "r²SCAN, with Bader's analysis of the density", "program": "our DFT code", "known_error": "In our tests on over 100 crystals, our DFT code's and VASP's mean charges of an element differed by 0.01 e in the median, and by about 0.3 e at most, in perchlorates, where our DFT code's match a calculation with all the electrons."}, "notes": ["Sites are numbered by element in the order of the structure's list, and are given only where an element's atoms differ by 0.05 e or more.", "A Bader charge is not an oxidation state: in a salt it's usually smaller, and in an alloy it also counts how the atoms share the space.", "Our own script averages the atoms' charges, and gives any maximum of the density on a bond between two like atoms of a non-metal or metalloid to those atoms.", "Electrons between the atoms, as in an electride, count as an atom's unless the density has a maximum there."], "values": {"mean_charges_e": {"Y": 1.77, "Ni": -0.16, "As": -0.39, "P": -0.84}, "charges_of_unlike_sites_e": {"Ni1": -0.09, "Ni2": -0.09, "Ni3": -0.22, "P1": -0.64, "P2": -0.94}, "mean_basin_volumes_Å3": {"Y": 14.2, "Ni": 12.2, "As": 16.6, "P": 17.3}}, "structure": {"cell": {"a": 3.997, "c": 9.129}, "sites": [["Y", "2g", 0, 0.5, 0.2456], ["Ni", "1a", 0, 0, 0], ["Ni", "1b", 0.5, 0.5, 0], ["Ni", "2g", 0, 0.5, 0.6255], ["As", "1c", 0.5, 0.5, 0.5], ["P", "1d", 0, 0, 0.5], ["P", "2g", 0, 0.5, 0.8717]], "relaxed_in": "r²SCAN", "starting_structure": "a calculated one from the Alexandria database"}, "ground_state": {"method": "r²SCAN", "program": "our DFT code", "energy_above_hull_meV_per_atom": 79, "magnetic_order": "none"}, "run_times": {"this_property": ["Our DFT code, r²SCAN single point with Bader charges (10 atoms, 588 k-points): 59 s on 4 vCPUs (Intel Xeon)."]}}